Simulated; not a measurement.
{"formula": "V6O5F19", "space_group": "Cm", "property": "magnetic ground state among collinear orders", "method": {"name": "r²SCAN+U+rVV10 (U = 1 eV on V)", "program": "dft", "known_error": "On oxides and halides with a U in our tests, it told rightly whether a magnet has a net moment or is an antiferromagnet in 158 of 184, missed measured ordered moments by 0.3 μB on average, and gave an order to 10 of 11 that really have none. Its competing phases and elements may have used any of our builds. Put on one zero, their energies agreed within 0.13 meV per atom in nine of ten, but about one magnetic run in fifty ended in another state."}, "notes": ["The moments are spins alone, and a site's is that within a sphere whose radius is about 0.4 of its atom's shortest bond.", "A label such as V2 counts that element's sites, in the structure's order.", "In our tests on five chlorides and bromides, the gap in r²SCAN with a U was up to 1.5 eV too narrow. We have tested no fluoride, whose gap may be several eV too narrow.", "A U can give moments to a compound with one d electron that really has none, as it does the metal SrVO₃, and VO₂, whose ions really pair."], "caution": "Some of these results are doubtful; see the notes after them.", "structure": {"cell": {"a": 5.469, "b": 23.8, "c": 5.479, "beta": 91.06}, "sites": [["V", "2a", 0, 0, 0], ["V", "2a", 0.4745, 0, 0.5254], ["V", "4b", 0.0445, 0.1667, 0.544], ["V", "4b", 0.4935, 0.1667, 0.0471], ["O", "2a", 0.269, 0, 0.7275], ["O", "4b", 0.2508, 0.1664, 0.7552], ["O", "4b", 0.2924, 0.1665, 0.2548], ["F", "2a", 0.2608, 0, 0.2423], ["F", "2a", 0.751, 0, 0.7349], ["F", "2a", 0.7695, 0, 0.2287], ["F", "4b", 0.0175, 0.2631, 0.962], ["F", "4b", 0.0215, 0.4035, 0.964], ["F", "4b", 0.0228, 0.072, 0.9634], ["F", "4b", 0.0236, 0.0964, 0.4597], ["F", "4b", 0.0238, 0.4292, 0.4678], ["F", "4b", 0.028, 0.2371, 0.4603], ["F", "4b", 0.2729, 0.3328, 0.2145], ["F", "4b", 0.2729, 0.333, 0.7098]], "relaxed_in": "r²SCAN+U+rVV10 (U = 1 eV on V)", "starting_structure": "a calculated one from the Materials Project"}, "values": {"magnetic_order": "antiferromagnetic", "kind_of_order_is_decided_in_this_method": true, "net_moment_μB_per_formula_unit": 0.0, "site_moments_μB": {"V2": [0.04, -0.04], "V1": [0.74, -0.74], "O1": [0.03, -0.03], "F6": [0.04, -0.04]}, "list_of_orders": [{"order": "the ground state's order (spins opposed in all of the V1–V1 pairs at 5.48 Å and half at 12.21 Å)", "energy_meV_per_magnetic_atom": -3.2}, {"order": "spins opposed in half of the V1–V1 pairs at 5.48 Å and all at 12.21 Å", "energy_meV_per_magnetic_atom": -1.7}, {"order": "spins opposed in half of the V1–V1 pairs at 5.48 Å and none at 12.21 Å", "energy_meV_per_magnetic_atom": -1.7}, {"order": "spins opposed in half of the V1–V1 pairs at 5.48 Å and half at 12.21 Å", "energy_meV_per_magnetic_atom": -1.6}, {"order": "parallel spins", "energy_meV_per_magnetic_atom": 0}]}, "ground_state": {"method": "r²SCAN+U+rVV10", "program": "dft", "energy_above_hull_meV_per_atom": 15}, "notes_on_the_results": {"notes": ["By their coarse meshes of k-points, the list's energies can be several meV off.", "The crystal's relaxation began in space group P1 with 30 atoms in the primitive cell, and ended within 0.03 Å of the higher symmetry of space group Cm.", "Spins are opposed in all of the V1–V1 pairs at 5.47 Å and in none at 7.67 Å. The spins form alternating (1 1 −1) layers, 3.9 Å apart.", "This is the lowest state found from 11 collinear starts. The list's distances and energies, per magnetic atom, are from rougher runs with fewer k-points, on the structure relaxed from parallel spins. With the two compared states relaxed and with the full k-points, this state lies 3.2 meV per magnetic atom below parallel spins. The list leaves out further states, from 0.0 up. The atoms that count as magnetic here are 1/6 of the V.", "The electrons with a U may settle in several states, and this is the lowest that a search found in this cell."]}}